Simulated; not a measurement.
{"formula": "Sr3SbBO3", "space_group": "P6_3/mmc", "property": "point defect", "of": {"defect": "Li on Sr's site", "site": ["Sr", "4f", "1/3", "2/3", 0.6112]}, "method": {"name": "HSE06 supercell at one k-point, with the atoms held where r²SCAN left them after a search in PBEsol, and corrected for its size", "program": "VASP 6.6.1, with our DFT code for the band gap and the permittivities, and pydefect 0.10.1 for the correction", "known_error": "Only two deep acceptors' levels were checked, which were 0.06 and 0.13 eV deeper than measured; it binds localised holes less deeply than our study in r²SCAN, by up to 2 eV in the widest gaps."}, "notes": ["Charges from +1 to −1 were calculated, in a supercell of 64 atoms whose images lie 10.7 Å apart. There, at one mean-value k-point, away from Γ, VASP relaxed nine defect structures with PBEsol, and then, with r²SCAN, the best at each charge that the defect held. A relaxation stops, often at its first step in the second functional, once it is predicted to gain under 4 meV more in the first or 8 meV in the second, and that gain is counted. One that runs out of steps may have up to 50 meV left. The size correction (after Kumagai and Oba) uses a static permittivity of 10.4 to 11.3 by axis. Of two sites it is on the one that is lowest at a charge of −1, by 0.09 eV in PBEsol. Its other charges were started only there, and on another site its levels may differ.", "Only the nearest neighbours are listed, so longer bonds may be left out.", "The remaining notes are on the crystal's structure and ground state.", "The gap in r²SCAN is typically 20 to 30% too narrow, by our tests.", "With spin–orbit coupling a gap in r²SCAN is usually too narrow, so it needn't be nearer the real one than the gap without."], "caution": "Some of these results are doubtful; see the notes after them.", "structure": {"cell": {"a": 5.344, "c": 13.673}, "sites": [["Sr", "2b", 0, 0, 0.25], ["Sr", "4f", "1/3", "2/3", 0.6112], ["Sb", "2a", 0, 0, 0], ["B", "2c", "1/3", "2/3", 0.25], ["O", "6h", 0.4829, 0.9658, 0.25]], "relaxed_in": "r²SCAN", "starting_structure": "a calculated one, made by putting other elements into a structure from the Materials Project or the Crystallography Open Database and relaxing it with the learned potential PET-OMat"}, "values": {"host_band_gap_eV": 2.93, "stable_charges": [0, -1], "further_charges_may_be_stable": true, "transition_levels": [{"charges": "0/-1", "above_valence_band_eV": 0.62, "below_conduction_band_eV": 2.31}]}, "ground_state": {"method": "r²SCAN", "program": "our DFT code", "energy_above_hull_meV_per_atom": 0, "magnetic_order": "none"}, "notes_on_the_results": {"notes": ["VASP then ran HSE06 on three of the defect's structures and on the perfect cell, with the atoms held. Those are the states that were stable in r²SCAN or might become so, and the hybrid hasn't tested any other charge. The valence-band top is the perfect cell's highest level, moved by r²SCAN's step from its k-point to the true top, and the gap of 2.9 eV is HSE06's by our DFT code. These values leave out spin–orbit coupling, which narrows the ground state's gap by 0.15 eV.", "As the Fermi level rises through the gap, the defect's charge goes from 0 to −1. (0/−1) lies 0.62 eV above the valence-band top and 2.31 eV below the conduction-band bottom. No positive state was found to be stable in the gap (but no starting structure put a second hole into the first one's distortion).", "Counting from the valence-band top, the study from r²SCAN's energies, in the same gap, has (0/−1) at 1.03 eV. That study's energy at a charge of 0 isn't plain r²SCAN's, whose self-interaction tends to spread a carrier. The trapped hole's energy is taken from its orbital, as calculated in the same structure without that carrier.", "At a charge of −1, it has 3 O at 2.02 Å, where Sr had 3 O at 2.55 Å and 3 Sb at 3.44 Å (of which 3 Sb are now 3.90 Å away), and lies 0.8 Å off the site. At a charge of 0, with one unpaired electron and 56% of the atoms' spin on one Sb, it has 3 O at 1.98 Å, where Sr had 3 O at 2.55 Å and 3 Sb at 3.44 Å (of which 3 Sb are now 3.95 to 3.98 Å away), and lies 0.9 Å off the site.", "With self-interaction taken out, the study in r²SCAN traps a hole 1.03 eV from the valence-band top, at a charge of 0. Methods can differ by half an eV or more on such a carrier, even on one structure.", "HSE06 often makes so wide a gap too narrow, by a few tenths of an eV or, in the widest, by over 2 eV, so levels may lie further from one edge or both than is given, and one just inside the true gap may be missed."]}, "run_times": {"this_property": ["Our DFT code, r²SCAN single point (16 atoms, 50 k-points): 6 s on 4 vCPUs (AMD EPYC 9R45).", "Our DFT code, HSE06 single point with band energies (16 atoms, 50 k-points, bands at 3 k-points): 56 s on 16 vCPUs (AMD EPYC).", "Our DFT code, r²SCAN single point with band energies (16 atoms, 108 k-points, bands at 4 k-points): 11 s on 4 vCPUs (Intel Xeon Platinum 8375C).", "Our DFT code, r²SCAN DFPT Γ-point phonons, permittivity and Born charges with their ground state (16 atoms, 50 k-points, further k-points of its own for the field's response): 5.2 min on 4 vCPUs (Intel Xeon Platinum 8175M).", "pydefect, finite-size charge corrections, 17 runs: 1 to 6 s each on 4 vCPUs, summing to 42 s.", "Its runs, timed or not, include those on the perfect crystal, and the semilocal search for the defect's structures."]}}